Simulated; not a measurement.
{"formula": "KCaBiCl6", "space_group": "P-31c", "property": "effective masses", "method": {"name": "r²SCAN+rVV10 without spin–orbit coupling or phonons, as the bare bands' conductivity masses, averaged over each edge's carriers at 300 K", "program": "The DFT code and BoltzTraP2 26.3.1"}, "notes": ["A carrier's mass is the harmonic mean over directions.", "The distance to the next band is the least at one k-point, among the states within 0.1 eV of the edge.", "Spin–orbit coupling on its heavy atoms can change the masses markedly.", "Coordinates of k are in the reciprocal axes of the conventional cell.", "The remaining notes are on the crystal's structure and ground state.", "Without spin–orbit coupling, the gap in r²SCAN+rVV10 of a compound of Pb, Bi or Po can be far wider than the real one, as it is in PbTe and Bi₂Te₃.", "With spin–orbit coupling a gap in r²SCAN+rVV10 is usually too narrow, so it needn't be nearer the real one than the gap without."], "caution": "Some of these results are doubtful; see the notes after them.", "structure": {"cell": {"a": 7.09, "c": 12.901}, "sites": [["K", "2b", 0, 0, 0], ["Ca", "2c", "1/3", "2/3", 0.25], ["Bi", "2d", "2/3", "1/3", 0.25], ["Cl", "12i", 0.0012, 0.3663, 0.6316]], "relaxed_in": "r²SCAN+rVV10", "starting_structure": "a calculated one from the Alexandria database"}, "values": {"electron_mass_mₑ": 3.0, "electron_masses_by_direction_mₑ": {"in the ab plane": 2.4, "along c": 7.0}, "electron_density_of_states_mass_mₑ": 2.8, "effective_density_of_conduction_states_at_300_K_per_cm3": 1.2e+20, "conduction_bottom_at": "Γ", "distance_to_the_next_conduction_band_eV": 0.0, "hole_mass_mₑ": 20, "hole_masses_by_direction_mₑ": {"in the ab plane": 19, "along c": 21}, "hole_density_of_states_mass_mₑ": 20, "effective_density_of_valence_states_at_300_K_per_cm3": 2.3e+21, "valence_top_at": "near k = (0.39, 0, 0)", "distance_to_the_next_valence_band_eV": 0.0}, "ground_state": {"method": "r²SCAN+rVV10", "program": "dft", "energy_above_hull_meV_per_atom": 21, "magnetic_order": "none"}, "notes_on_the_results": {"notes": ["HSE06 puts the valence top at M, so the holes' masses may differ from these.", "With spin–orbit coupling the conduction bottom is at a point near k = (0.33, 0.33, 0.33), so the electrons' masses may differ from these.", "A check of the slopes at some points suggests that the interpolation makes the holes about 9% too light."], "on_the_method": {"known_error": "We have no test on bands as narrow as its electrons' and holes', whose masses depend strongly on the functional, and whose real carriers often hop as small polarons."}}, "run_times": {"this_property": ["r²SCAN+rVV10 single point with band energies, 4 runs (18 atoms, 32 k-points): from 14 s (bands at 24 k-points) to 61 s (bands at 320 k-points) on 16 vCPUs (Intel Xeon), summing to 2.4 min.", "r²SCAN+rVV10 single point with band energies, 2 runs (18 atoms, 32 k-points): 15 s (bands at 3 k-points) and 17 s (bands at 1 k-point) on 4 vCPUs (Intel Xeon).", "BoltzTraP2, band interpolation and Boltzmann transport (18 atoms, 8 bands, 63 irreducible k-points): 5 s on 4 vCPUs (AMD EPYC).", "Together these used 41 vCPU-minutes."]}}